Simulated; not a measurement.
{"fragment": "Al(CH3)3", "formula": "AlC3H9", "covered_by": "F*, 12 in the cell, or 10.7 a nm²", "face": "Mo(110)", "about": "Part of a network of reactions for the thermal atomic layer deposition of Mo on itself. The slab was cut from the crystal at rev-vdW-DF2's lattice (a = 3.149 Å), and is 6.7 Å thick, with its lowest 50% of atoms held. In rev-vdW-DF2's tests of this slab with Cl, CO and an adatom, a finer k-mesh than the energies' moved an energy of adsorption by up to 0.03 eV (1.5%), a wider cell (where the site was the same) by 0.02 eV (0.8%), and more held layers by 0.02 eV (0.9%), where the percentages are of those energies' mean size. ", "method": "Plane-wave PAW DFT in our DFT code. rev-vdW-DF2 made the structures and vibrations, from starts that learned potentials proposed, and r²SCAN+rVV10, optB88-vdW and RPBE are single points on those structures. optB88-vdW is close kin to rev-vdW-DF2, so their agreement shows little. RPBE has no dispersion, so it binds large fragments too weakly, to the slab and to each other. A star marks what is adsorbed. Energies are electronic, with no zero-point energy unless they say so. PET-MAD ran with D3 dispersion. The slab is Mo64, with its lowest 32 atoms held, in a cell of 1.12 nm² by 25 Å, with a dipole correction. Its k-mesh is 2×2 shifted for structures and 3×3 for energies, which are extrapolated from a Gaussian smearing of 0.2 eV. Each energy had a search for lower electronic states. rev-vdW-DF2's also tested for a magnet, and the other methods have spin only where it found one. In a bond or a structure the slab's atoms are marked (s) and the layer's (l), and z is from the slab's highest atom under the layer alone. Atoms count as bonded within 1.22 times the sum of their covalent radii plus 0.1 Å, and hollows of different stacking aren't told apart. Wavenumbers are with the slab held still, so by the reduced mass the stretch of a bond to one of its atoms is too low, by up to about half where that atom is much the lighter. The layer is held still too, so the stretch of a heavy atom's bond to one of its light atoms can be several times too low. The layer's copies are spectators, and whatever the equation names is added to them. Every structure has that same count, which stay whole on the slab but are arranged anew, and its energy is taken against the layer alone, as its own search arranged it, which needn't be the lowest way. What is added can squeeze the spectators into the rest of a small cell, which can cost more than on a wide face at this coverage. Only a metal atom that is added, bare or in a complex, may bond to spectators, and not if one of its ligands is their like. Any other bond to one counts as another species, and so as another step. Whether such a layer would form, or last at a process's temperature, isn't tested here.", "the_layer_alone_in_rev-vdW-DF2": {"copies_by_their_bonds": {"F to 3 Mo": 8, "F to 2 Mo": 4}}, "known_errors": ["Against 9 binding energies of H, O and small molecules on Ru, Rh and Ir, derived from measurements, the mean absolute error was 0.33 eV (29% of the mean size) in rev-vdW-DF2, 0.49 (43%) in r²SCAN+rVV10, 0.33 (29%) in optB88-vdW and 0.29 (25%) in RPBE. In rev-vdW-DF2, all of them were too strong. RPBE's error is mostly that of NH₃ and two alkanes, which it binds too weakly or not at all. In rev-vdW-DF2, 7 differences between them of over 0.2 eV (0.61 on average) were 25% off, and 100% had the right sign. So rev-vdW-DF2 missed our pass mark (0.2 eV and 25%, with differences under 50% off and 85% right in sign). Trends between faces are barely tested. No measured case had a halogen, a precursor or a large ligand, or was on Mo or a compound.", "In all 26 whole reactions that were checked against tabulated enthalpies (of metal halides, carbonyls and RuO₄), all four methods put the way from the gaseous precursor to the film too far uphill, by a mean 1.6 to 1.9 eV a molecule (47% to 57% of the mean size). Their spread doesn't show this error, and how it's shared among the steps is unknown.", "That check is of clean faces. Among spectators only two values were checked, water's binding among O on Ru and CO's barrier to burning among O on Rh (with 0.44 of a layer, against the measured 0.5), and the mean absolute error was 0.18 eV (20% of the mean size) in rev-vdW-DF2, 0.33 (37%) in r²SCAN+rVV10, 0.18 (21%) in optB88-vdW and 0.27 (30%) in RPBE. These are too few for a pass.", "A lower arrangement may exist. A fragment that is no step's reactant has seldom had such a start.", "Of 161 random states and tops on covered faces, a search twice as long from another seed found one lower by over 0.1 eV for 29 (18%), by 1.12 eV at most, and only a higher one for 25. It found one for 1 of the 2 that had none.", "In 14 random cases with no spin in the narrower cells, VASP's r²SCAN+rVV10 gave the saddles' heights over their two ends within 0.008 eV of this program's on average (1.0% of their mean size), and 0.04 eV at worst."], "search": "The learned potential PET-MAD relaxed 56 starts, and then 48 changes to the lowest. The starts brought the free molecule down onto the layer or into a hole in it, or took its poses from the clean face, so a lower form may lie behind a barrier. Some were set aside, as it broke up (2 starts). Another learned potential relaxed the lowest again. DFT relaxed 6 of the proposed structures.", "reaction": "Al(CH3)3(g) → Al(CH3)3*", "its_energy_eV": {"covered": {"rev-vdW-DF2": -1.58, "r²SCAN+rVV10": -1.8, "optB88-vdW": -1.54, "RPBE": -0.17, "range": "1.63 eV, 128% of their mean size (0.26 eV without RPBE)", "signs": "agree"}, "clean": {"rev-vdW-DF2": -1.86, "r²SCAN+rVV10": -2.17, "optB88-vdW": -1.77, "RPBE": -0.57}}, "rise_from_the_clean_face_eV": {"rev-vdW-DF2": 0.28, "r²SCAN+rVV10": 0.37, "optB88-vdW": 0.23, "RPBE": 0.4, "range": "0.17 eV, 53% of their mean size (0.14 eV without RPBE)", "signs": "agree"}, "in_rev-vdW-DF2": {"bonded": "Al to 3 Mo; C to 1 Mo (×2)", "bonded_on_the_clean_face": "Al to 3 Mo; C to 1 Mo (×3)", "bonds_to_the_slab_Å": {"Al1–Mo(s)": [2.74, 2.79, 2.79], "C2–Mo(s)": [2.5], "C10–Mo(s)": [2.43]}, "own_bonds_Å": {"Al1–C2": 2.05, "Al1–C6": 1.96, "Al1–C10": 2.12}, "bader_charge_e": "not given, as its basins were doubtful", "work_function_eV": {"the_layer_alone": 5.59, "with_it": 5.29}, "wavenumbers_cm-1": "73 87 111 123 138 156 170 192 215 221 275 302 378 435 487 571 622 640 660 674 687 1170 1177 1239 1340 1353 1366 1394 1405 1415 2814 2901 2930 2935 2979 3006 3009 3035 3048", "to_the_nearest_spectators_Å": ["H11–F(l) 2.14", "H5–F(l) 2.61", "C2–F(l) 2.90"], "structure_Å": "Al1 0.00 0.00 2.19; C2 1.93 0.66 2.42; H3 2.19 -0.22 3.04; H4 1.70 1.53 3.05; H5 2.91 0.90 1.96; C6 -1.05 0.76 3.67; H7 -0.46 0.71 4.60; H8 -1.30 1.81 3.50; H9 -1.98 0.20 3.82; C10 -0.14 -2.10 2.41; H11 0.54 -2.96 2.34; H12 0.25 -1.64 3.36; H13 -1.14 -2.46 2.69; Mo(s) -1.31 0.82 -0.14; Mo(s) -0.28 -1.72 0.02; Mo(s) 1.38 0.84 -0.02; F(l) 1.85 -4.44 1.53; F(l) 5.33 0.18 1.30; F(l) 1.94 3.44 1.61"}, "doubts": ["Some of these results are doubtful; see the notes after them."], "notes_on_the_results": {"doubts": ["In rev-vdW-DF2 3 of 5 starts of Al(CH3)3* on the clean face didn't stay as they were. The lowest of those became Al(CH3)* + 2 CH3*, 1.31 eV below the given state, which may be short-lived."]}, "run_times": ["a search for a fragment's layers with the learned potential PET-MAD (90 atoms): 5,253 s on 16 vCPUs (AMD EPYC).", "anneals by molecular dynamics, and relaxations with a learned potential, and not DFT (76 atoms): 202 s on one shared H100.", "relaxations with a learned potential, and not DFT, 2 runs (76 to 89 atoms): 2 to 3 s each on one shared H100.", "rev-vdW-DF2 relaxation of a slab in our DFT code, 11 runs (76 to 89 atoms): 44 to 935 s each on 16 vCPUs (AMD EPYC, Intel Xeon).", "rev-vdW-DF2 single point on a slab in our DFT code, with a search for lower electronic states, 7 runs (76 to 89 atoms): 30 to 533 s each on 16 vCPUs (AMD EPYC, Intel Xeon).", "a search for a fragment's poses with the learned potential PET-MAD (77 atoms): 574 s on 16 vCPUs (AMD EPYC).", "a search for a fragment's poses among spectators with the learned potential PET-MAD (89 atoms): 561 s on 16 vCPUs (AMD EPYC).", "r²SCAN+rVV10 single point on a slab in our DFT code, with a search for lower electronic states, 4 runs (76 to 89 atoms): 131 to 265 s each on 16 vCPUs (AMD EPYC).", "optB88-vdW single point on a slab in our DFT code, with a search for lower electronic states, 4 runs (76 to 89 atoms): 52 to 183 s each on 16 vCPUs (AMD EPYC).", "RPBE single point on a slab in our DFT code, with a search for lower electronic states, 4 runs (76 to 89 atoms): 62 to 80 s each on 16 vCPUs (AMD EPYC, Intel Xeon).", "rev-vdW-DF2 force constants of an adsorbate by finite differences in our DFT code, 3 runs (89 atoms): 548 to 734 s each on 16 vCPUs (AMD EPYC, Intel Xeon).", "rev-vdW-DF2 relaxation with a molecule's height held in our DFT code, with the learned potential PET-MAD choosing the steps, 2 runs (89 atoms): 133 to 209 s each on 16 vCPUs (AMD EPYC)."]}